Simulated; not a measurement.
{"formula": "GaV4S8", "space_group": "F-43m", "property": "a calculation that gave no result", "of": {"calculation": "quasi-harmonic phonons", "settings": {"functional": "r2SCAN", "axes": false}}, "method": {"name": "quasi-harmonic phonons, for the crystal as relaxed in r²SCAN", "program": "dft"}, "notes": ["The remaining notes are on the crystal's structure and ground state.", "Without a U, r²SCAN can turn an insulating sulfide or selenide with moments into a metal, as r²SCAN did GaV₄S₈ in our tests, though most such metals had no gap in HSE06 either.", "r²SCAN can give a metal moments that are too large, or that the real one lacks, and can choose the wrong order."], "caution": "The crystal's structure or ground state is in some doubt; see the notes after the results.", "structure": {"cell": {"a": 9.703}, "sites": [["Ga", "4a", 0, 0, 0], ["V", "16e", 0.3938, 0.3938, 0.3938], ["S", "16e", 0.1357, 0.1357, 0.1357], ["S", "16e", 0.6284, 0.6284, 0.6284]], "relaxed_in": "r²SCAN", "starting_structure": "a measured one from the Crystallography Open Database"}, "ground_state": {"method": "r²SCAN", "program": "dft", "energy_above_hull_meV_per_atom": 0, "magnetic_order": "ferromagnetic"}, "notes_on_the_results": {"notes": ["The expansion isn't settled, since a deformation that keeps the crystal's symmetry lowers its energy, or costs next to nothing, at rest or under a slight strain. In a magnet that may only mean that small strains put the electrons in another state.", "The remaining notes are on the crystal's structure and ground state.", "The V ions lie on a symmetry axis and, by a rough count from the net moment, may have their d level partly filled, and no run started from a Jahn–Teller distortion that alternates from ion to ion. So r²SCAN could have missed a gap that needs such a distortion, or an order of the orbitals or charges."]}, "run_times": {"this_calculation": ["The learned potential PET-OMat, relaxation, and quasi-harmonic phonons in supercells (13-atom unit cell): 67 s on 4 vCPUs (AMD EPYC).", "r²SCAN single point, 9 runs (13 atoms, 6×6×6 k-mesh, spin-polarised): 25 to 33 s each on 4 vCPUs (AMD EPYC), summing to 4.2 min.", "Together these used 21 vCPU-minutes."]}}